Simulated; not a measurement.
{"formula": "NiS", "space_group": "P6_3/mmc", "property": "the elastic constants, and the bulk, shear and Young's moduli", "method": {"name": "small strains, starting from the crystal as relaxed in vdW-DF-cx", "program": "VASP 6.6.1", "run_in": "vdW-DF-cx", "as_run": ["VASP strained the relaxed crystal, in vdW-DF-cx."], "in_general": "The cell is strained slightly along each independent direction, its atoms are relaxed, and the elastic constants are read from the stresses, in the ground state's own method and magnetic order. The moduli are Hill's means for a dense polycrystal at 0 K. They say how a perfect crystal gives at first, and nothing of when it yields or breaks. Our DFT code, VASP or ABINIT gives the forces and stresses, and our own scripts fit the constants to them. Outside our DFT code they also relax the atoms, and they correct VASP's stress for its cutoff."}, "notes": ["VASP strained the relaxed crystal, in vdW-DF-cx."], "caution": "Some of these results are doubtful; see the notes after them.", "structure": {"cell": {"a": 3.417, "c": 5.123}, "sites": [["Ni", "2a", 0, 0, 0], ["S", "2c", "1/3", "2/3", 0.25]], "relaxed_in": "vdW-DF-cx", "starting_structure": "a measured one from the Crystallography Open Database"}, "values": {"bulk_modulus_in_GPa": 152, "shear_modulus_in_GPa": 22, "Young's_modulus_in_GPa": 64}, "notes_on_the_results": {"notes": ["Elastic constants in GPa (atoms relaxed under strains of about 2%, x along a and y in the plane of a and b): C₁₁ = 195, C₁₂ = 151, C₁₃ = 111, C₃₃ = 232, C₄₄ = 12.4.", "A polycrystal, by Hill's mean: bulk modulus 152 GPa, shear modulus 22.2 GPa, Young's modulus 63.6 GPa, Poisson's ratio 0.43. The crystal is so anisotropic that the mean is only a rough guide, since Reuss's and Voigt's bounds put the shear modulus between 18.6 and 25.9 GPa."]}, "run_times": {"this_calculation": ["The learned potential PET-OMat, finite-difference Hessian to precondition DFT's relaxation, 4 runs (4 atoms): 1 to 11 s each on 4 vCPUs (AMD EPYC), summing to 24 s.", "VASP, vdW-DF-cx relaxation in a fixed cell for the elastic constants, 4 runs (4 atoms, 7,260 k-points): from 54 s (1 step) to 18 min (2 steps) on 16 vCPUs, summing to 34 min.", "Together these used 9.1 vCPU-hours."]}}